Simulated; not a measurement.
{"material": "amorphous Sn₅₀Si₃₀W₂₀ oxide", "nominal_atomic_percent": {"O": 68.75, "Si": 9.38, "Sn": 15.62, "W": 6.25}, "how_its_cells_were_made": "The learned potential PET-MAD-S 1.6 cooled 6 melts of about 100 atoms (starting temperature 3500 to 4000 K) at 78 to 89 K/ps, with its pressure corrected to DFT's, to 45% of their starting temperature, and then to 300 K in a few ps. VASP, in r²SCAN+rVV10 without spin, then relaxed each glass's atoms and volume at 0 K. Springs kept the hot anions from pairing. So fast a quench leaves more disorder than a real glass has, and the composition may really crystallise or unmix.", "cell": "Number 2 of 6. One cell's values scatter about the glass's.", "atoms_in_the_cell": {"O": 68, "Si": 10, "Sn": 15, "W": 6}, "structure": {"method": "A learned potential's quench, last relaxed in r²SCAN+rVV10 by our DFT code.", "cubic_cell_side_angstrom": 11.188, "positions_angstrom": {"O": [[7.33, 10.27, 1.54], [9.39, 2.4, 8.86], [1.34, 2.12, 8.79], [4.92, 8.1, 4.8], [8.36, 0.17, 4.41], [3.48, 9.85, 6.59], [10.91, 0.55, 9.69], [9.13, 5.42, 4.81], [1.06, 2.4, 2.38], [9.88, 3.86, 2.53], [10.22, 9.57, 2.84], [7.44, 7.64, 0.99], [2.76, 2.17, 0.25], [7.32, 3.74, 3.79], [8.59, 3.78, 6.73], [3.45, 5.92, 9.72], [2.92, 10.83, 9.56], [9.84, 8.39, 10.92], [5.25, 10.66, 3.9], [7.29, 6.36, 3.37], [8.82, 8.78, 8.56], [0.79, 4.89, 1.86], [2.66, 7.99, 8.25], [6.22, 1.83, 2.38], [0.97, 9.81, 4.64], [6.91, 10.37, 6.43], [6.18, 5.8, 10.49], [3.25, 3.85, 2.07], [0.04, 8.96, 7.59], [0.86, 0.25, 6.94], [3.89, 5.96, 6.42], [5.17, 8.62, 2.23], [10.98, 2.81, 6.74], [9.6, 6.66, 1.99], [3.44, 1.38, 2.81], [5.56, 7.41, 7.99], [8.97, 5.72, 10.41], [4.51, 6.11, 1.62], [5.14, 2.23, 5.0], [9.76, 10.76, 0.6], [3.06, 4.1, 5.15], [9.2, 9.22, 5.87], [7.24, 9.05, 4.11], [10.87, 2.8, 0.2], [1.2, 5.27, 7.05], [9.48, 11.16, 7.58], [4.91, 3.89, 7.9], [7.99, 0.15, 10.02], [7.93, 3.16, 11.16], [0.61, 6.45, 9.51], [1.13, 8.48, 2.22], [5.52, 10.81, 8.73], [7.36, 4.28, 9.02], [2.13, 6.61, 0.6], [0.44, 4.83, 4.82], [1.28, 11.11, 0.9], [8.96, 1.57, 1.74], [9.74, 6.3, 7.52], [3.91, 8.42, 10.7], [2.18, 7.53, 5.81], [11.08, 7.41, 4.29], [2.4, 6.21, 3.57], [7.52, 5.08, 1.21], [1.32, 8.79, 10.46], [6.42, 5.26, 5.63], [7.01, 1.98, 7.74], [4.84, 11.17, 0.29], [6.26, 8.99, 10.43]], "Si": [[7.54, 5.19, 4.48], [7.65, 4.82, 10.6], [8.07, 3.14, 8.09], [9.72, 9.5, 7.39], [0.01, 3.42, 1.65], [0.29, 8.8, 3.59], [2.57, 2.38, 1.82], [8.02, 6.49, 1.93], [5.65, 8.97, 3.69], [7.93, 10.01, 5.23]], "Sn": [[5.17, 5.63, 8.75], [8.11, 9.52, 11.06], [9.87, 7.09, 9.31], [8.83, 10.94, 2.54], [1.62, 0.91, 10.45], [4.86, 4.11, 5.97], [10.63, 5.73, 3.34], [1.57, 9.51, 6.47], [7.36, 0.12, 8.1], [9.39, 1.49, 10.8], [0.19, 9.47, 0.78], [5.47, 7.59, 0.55], [4.24, 8.01, 6.64], [7.93, 3.22, 2.02], [10.29, 4.76, 6.47]], "W": [[2.17, 7.3, 9.83], [4.54, 10.2, 10.12], [2.8, 5.65, 1.92], [2.1, 5.69, 5.6], [11.12, 1.43, 7.88], [5.08, 1.21, 3.55]]}}, "density": {"method": "The volume that VASP's r²SCAN+rVV10 gave after the learned potential's quench.", "known_error": "It was 4% from the measured density (root mean square) in 45 oxide glasses and dense films.", "g_per_cm3": 5.04}, "thermal_conductivity": {"method": "Calculated by the harmonic theory of Allen and Feldman, in r²SCAN+rVV10 without spin, by our plane-wave PAW DFT code. That relaxed the cell's atoms again at its volume, to 0.003 eV/Å, and found its force constants by perturbation theory, at 500 eV and Γ. They were interpolated to 4×4×4 wavevectors, with the long-ranged forces of the Born charges. A mode's diffusivity sums its couplings to the others by the heat flux, and we gave that sum's delta function a Gaussian's standard deviation of 1.2 meV, which is four spacings of the lower half of the modes. The modes have Bose–Einstein statistics, and the structure is frozen at every temperature. Anharmonicity, the long free paths of sound waves, any electrons' heat and a film's interfaces are left out.", "known_error": "It usually reads low, and it failed its check on films. For about 55 bulk oxide glasses at room temperature, it gave a median 0.8 of the measured value, and 0.65 to 1.1 for eight in ten. About a quarter of those were measured as diffusivities, which we multiplied by our own heat capacities. For 19 oxide and nitride films the median was 0.8 too, but that range was 0.5 to 1.6, and it predicted the changes between one laboratory's films no better than assuming none. In–Zn and In–Ga–Zn oxides read 0.45 to 0.75, and no oxide of Hf or Zr could be checked. Other temperatures are nearly unchecked, and the cold values can be much lower still, as Si₃N₄'s was at 100 K.", "at_300_k_w_per_m_k": 0.529, "along_x_y_and_z_at_300_k_w_per_m_k": [0.512, 0.518, 0.558], "by_temperature_w_per_m_k": {"100 K": 0.308, "150 K": 0.397, "200 K": 0.456, "250 K": 0.498, "300 K": 0.529, "400 K": 0.571, "500 K": 0.597, "600 K": 0.613}}, "dielectric_response": {"method": "Perturbation theory in r²SCAN+rVV10 by our DFT code, on a shifted 2×2×2 mesh, with the ions' part from the harmonic modes at Γ. One soft mode can dominate that part in a cell.", "known_error": "These weren't themselves checked against measurements. In 356 oxide cells both constants were a median 2% above those of a method in VASP, whose static constant erred by about 25% against measured oxides. That one was 1.6 to 1.8 times too high for five of nine films with much La or Zr, and only 0.4 to 0.6 of the four highest measured constants, those of Nb₂O₅, SrTa₂O₆, LaLuO₃ and a bismuth borate.", "electronic_dielectric_constant": 3.34, "static_dielectric_constant": 9.84, "mean_born_charges_e": {"O": -1.87, "Si": 3.48, "Sn": 4.06, "W": 5.3}}, "run_times": ["r²SCAN+rVV10 relaxation, perturbation theory with a field and Allen–Feldman sums in our DFT code (99 atoms): 515 s on 16 vCPUs (AMD EPYC)."]}